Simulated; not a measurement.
{"formula": "Ca4SnS5", "space_group": "I4", "property": "orbital make-up of the electronic states", "method": {"name": "r²SCAN, with Löwdin's projections of the states", "program": "our DFT code", "known_error": "In our tests on 61 crystals, our DFT code and VASP agreed within 0.05 eV on a centre and 1 point on a share nine times in ten, but another choice of orbitals often changes a share by 10 to 60% of itself, and typically moves a centre by 0.1 eV, or by 0.3 for an early metal's d and 0.7 for a metal's p."}, "notes": ["Our DFT code projects the states on free atoms' orbitals, made orthogonal by Löwdin's method, and our own script averages over energy, so counts and shares are approximate.", "A shell's centre is the mean energy of the middle 80% of its filled states, over all its element's atoms, and its marks are the means around their 10% and 90% points. Its count includes its share of the bonds, so a formally empty shell has one too.", "Energies are from the valence-band top, and states are counted down to −17 eV. A shell may have gaps between its marks, so its centre is a mean and needn't be a level. Weight in a distant band can pull a mark far out, and the centre too.", "The shares of the highest filled and the lowest empty state are means over any states that are degenerate with them. Those within 0.3 eV can differ, since a flatter band nearby can outweigh that state.", "The rest of the states lies in shells that aren't named, such as most elements' outer s, or in no orbital, as between the atoms. Most metals' empty p shells aren't projected on, so their neighbours' counts and shares take in part of that weight.", "The empty d shell of Ca is projected on for the shares, and not for the counts.", "The d shell of Ca is wide enough to take in part of the neighbours' states, so its weight in the filled states can be too high.", "These states are calculated without spin–orbit coupling, which would split Sn 5p.", "The remaining notes are on the crystal's structure and ground state.", "The gap in r²SCAN is typically 20 to 30% too narrow, by our tests."], "structure": {"cell": {"a": 9.07, "c": 5.732}, "sites": [["Ca", "8c", 0.1027, 0.3002, 0], ["Sn", "2a", 0, 0, 0.4941], ["S", "2a", 0, 0, 0.0238], ["S", "8c", 0.1028, 0.3054, 0.4988]], "relaxed_in": "r²SCAN", "starting_structure": "a calculated one from the Alexandria database"}, "values": {"filled_shells": {"Sn 5s": {"electrons_per_atom": 1.9, "centre_eV": -5.45, "lower_mark_eV": -9.2, "upper_mark_eV": -0.6}, "Sn 5p": {"electrons_per_atom": 1.7, "centre_eV": null, "lower_mark_eV": null, "upper_mark_eV": -2.3}, "S 3p": {"electrons_per_atom": 5.3, "centre_eV": -2.89, "lower_mark_eV": -4.2, "upper_mark_eV": -1.9}}, "shares_within_0.3_eV_of_the_valence_band_top_percent": {"S 3p": 46, "Sn 5s": 34, "Ca 3d": 10, "Sn 5p": 6, "the rest": 4}, "shares_within_0.3_eV_of_the_conduction_band_bottom_percent": {"Ca 3d": 88, "S 3p": 2, "the rest": 10}, "shares_of_the_highest_filled_state_percent": {"S 3p": 48, "Sn 5s": 36, "Ca 3d": 10, "Sn 5p": 3, "the rest": 3}, "shares_of_the_lowest_empty_state_percent": {"Ca 3d": 89, "S 3p": 1, "the rest": 10}}, "ground_state": {"method": "r²SCAN", "program": "our DFT code", "energy_above_hull_meV_per_atom": 32, "magnetic_order": "none"}, "notes_on_the_results": {"notes": ["Part of Sn 5p lies far down, among the s bands, which pull its lower mark down to −12.7 eV, and can pull its centre too, which comes out at −4.90 eV, so neither is given as a value."]}, "run_times": {"this_property": ["Our DFT code, r²SCAN single point with density of states, 2 runs (10 atoms, 5×5×5 k-mesh, 12×12×12 k-mesh for the density of states): 27 to 36 s each on 16 vCPUs (AMD EPYC).", "Of these, the runs added for the analysis of the shells (methods run: r²SCAN) used 7.2 vCPU-minutes.", "Of these, the runs added for the analysis of the band edges (methods run: r²SCAN) used 9.6 vCPU-minutes.", "A calculation may also rest on runs that weren't added for it."]}}